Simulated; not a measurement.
{"formula": "BaAu2Ge2", "space_group": "I4/mmm", "property": "Mössbauer parameters", "of": {"nucleus": "197Au"}, "method": {"name": "r²SCAN", "program": "dft", "known_error": "Those of linear gold(I) were 11 to 38% too small, and those of square-planar gold(III) up to 1.9 mm/s off, most of all where the measured one is near zero."}, "notes": ["Spin–orbit coupling is left out, which can move the gradients at and beside Au. In our tests it moved some heavy elements' by next to nothing, and Bi's in Bi₂Se₃ by over half.", "The line was fitted to shifts from −1.47 to +2.45 mm/s, so one outside that range may be further off."], "caution": "The crystal's structure or ground state is in some doubt; see the notes after the results.", "structure": {"cell": {"a": 4.664, "c": 10.506}, "sites": [["Ba", "2a", 0, 0, 0], ["Au", "4d", 0, 0.5, 0.25], ["Ge", "4e", 0, 0, 0.3746]], "relaxed_in": "r²SCAN", "starting_structure": "a calculated one from the Materials Project"}, "values": {"sites": {"Au": {"isomer_shift_mm_per_s": null, "quadrupole_splitting_mm_per_s": -0.13, "Vzz_1e21_V_per_m2": -1.23, "asymmetry": 0, "Vzz_axis": "along c"}}}, "ground_state": {"method": "r²SCAN", "program": "dft", "energy_above_hull_meV_per_atom": 14, "magnetic_order": "none"}, "notes_on_the_results": {"notes": ["The parameters are for atoms at rest. Velocities are for the γ ray of 77.3 keV. The splitting has the sign of eQVzz, for the ground level's tabulated quadrupole moment Q of +547 mb (Stone, IAEA, INDC(NDS)-0833, 2021).", "At Au the isomer shift comes out as +2.58 mm/s.", "By Löwdin's projections in the DFT code, Au's d orbitals hold 9.62 electrons, and dxy + dx²−y² − (dxz + dyz)/2 − dz² is +0.01, with z along the axis of Vzz. These counts move charge from anions to cations, so they compare only between sites with like neighbours, and to about 0.03 electron. A positive imbalance makes Vzz more positive, but uneven p orbitals, which aren't counted, often outweigh it.", "The isomer shift is against a source in Pt, from the density at the nucleus by a straight line that is fitted to the measured shifts of 12 sites. It misses those by nearly a fifth of their range, so the shift isn't given as a value.", "The remaining notes are on the crystal's structure and ground state.", "Another structure of this formula, one built by analogy with a form of BaAu₂Sn₂, in space group P4/nmm, lies 5 meV per atom below the crystal."]}, "run_times": {"this_property": ["r²SCAN single point with electric field gradients (5 atoms, 3,888 k-points): 16 s on 4 vCPUs (Intel Xeon).", "r²SCAN single point with electric field gradients on a coarser k-mesh as a check (5 atoms, 1,600 k-points): 31 s on 4 vCPUs (Intel Xeon).", "r²SCAN single point (5 atoms, 864 k-points): 23 s on 4 vCPUs (Intel Xeon).", "Together these used 4.7 vCPU-minutes."]}}